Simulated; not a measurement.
{"step": "AlH(N(CH3)2)* → Al(N(CH3)2)* + H*", "face": "NiAl(100)", "about": "Part of a network of reactions for the thermal atomic layer deposition of NiAl on itself. The slab was cut from the crystal at rev-vdW-DF2's lattice (a = 2.881 Å), and is 8.6 Å thick, with its lowest 57% of atoms held and Al outermost. In rev-vdW-DF2 its surface energy is 26% above that of the lowest face that was tried, (110), at chemical potentials midway between those of the film's equilibria with its two neighbouring solids. In rev-vdW-DF2's tests of this slab with Cl, CO and an adatom, a finer k-mesh than the energies' moved an energy of adsorption by up to 0.02 eV (1.4%), a wider cell (where the site was the same) by 0.007 eV (0.4%), and more held layers by 0.03 eV (1.9%), where the percentages are of those energies' mean size.", "method": "Plane-wave PAW DFT in our DFT code. rev-vdW-DF2 made the structures and vibrations, from starts that learned potentials proposed, and r²SCAN+rVV10, optB88-vdW and RPBE are single points on those structures. optB88-vdW is close kin to rev-vdW-DF2, so their agreement shows little, and RPBE has no dispersion, so it binds large fragments too weakly. A star marks what is adsorbed. Each fragment is alone in its cell on a clean face, where a film that grows is crowded and rough. Energies are electronic, with no zero-point energy unless they say so. The slab is Al48Ni36, with its lowest 48 atoms held, in a cell of 1.00 nm² by 27.5 Å, with a dipole correction. Its k-mesh is 2×2 shifted for structures and 3×3 shifted for energies, which are extrapolated from a Gaussian smearing of 0.2 eV. Each energy had a search for lower electronic states. rev-vdW-DF2's also tested for a magnet, and the other methods have spin only where it found one. Wavenumbers are with the slab held still, so by the reduced mass the stretch of a bond to one of its atoms is too low, by up to about half where that atom is much the lighter. Reactants and products are each at their lowest found, and apart, from runs that aren't among those timed here. Atoms count as bonded within 1.22 times the sum of their covalent radii plus 0.1 Å, and hollows of different stacking aren't told apart.", "search": "The learned potential PET-MAD began 18 scans and 40 guesses with the bonds half made, and refined the lowest, which it also tried at 24 other places. Another learned potential climbed from 32 copies of the lowest tops. DFT tried 2 of the lowest paths, and a lower one may exist. Moves between sites and conformers are taken to be faster than the step. One calculator jumped between all these structures, which is the likely cause of any warning on its trajectory's energy.", "known_errors": ["Against 15 barriers of small molecules on Ru, Rh, Ir and NiAl, derived from measurements (three are those of functionals that match molecular beams, one of them RPBE), the mean absolute error was 0.41 eV (46% of the mean size) in rev-vdW-DF2, 0.50 (55%) in r²SCAN+rVV10, 0.35 (39%) in optB88-vdW and 0.16 (18%) in RPBE. On average rev-vdW-DF2 put the 7 from the gas 0.56 eV (77%) too low, the 5 splittings on the surface 0.29 eV (31%) too low and the 3 recombinations 0.28 eV (22%) too high. In rev-vdW-DF2, 29 differences between them of over 0.2 eV (0.87 on average) were 58% off, and 86% had the right sign. So rev-vdW-DF2 missed our pass mark (0.2 eV and 25%, with differences under 50% off and 85% right in sign). RPBE met it. Trends between faces are barely tested. No measured case had a halogen, a precursor or a large ligand, or was on Mo or a silicide.", "In all 26 whole reactions that were checked against tabulated enthalpies (of metal halides, carbonyls and RuO₄), all four methods put the way from the gaseous precursor to the film too far uphill, by a mean 1.6 to 1.9 eV a molecule (47% to 57% of the mean size). Their spread doesn't show this error, and how it's shared among the steps is unknown.", "A random 162 steps were searched again on PET-MAD alone, about three times as hard and from another seed. In rev-vdW-DF2 its top was over 0.1 eV lower (about 14% of a typical barrier) in 24, and that much higher in 11. Only 10 of the lower ones were converged saddles that lead to the products, and those were at most 0.5 eV lower.", "As a test of the program alone, VASP made r²SCAN+rVV10 single points on the same structures for 1099 steps of smaller fragments without spin. Its barriers differed from our DFT code's by a mean 0.004 eV (0.6% of their mean size), and by at most 0.03."], "outcome": "The top is a saddle that was converged on DFT's forces, with a negative curvature along its mode. DFT relaxations from its two sides gave the structures before and after it. Those could stop at 0.05 eV/Å, so either may be a shelf and no true minimum.", "top_above_the_reactants_eV": {"rev-vdW-DF2": 0.34, "r²SCAN+rVV10": 0.42, "optB88-vdW": 0.33, "RPBE": 0.32, "range": "0.10 eV, 28% of their mean size (0.09 eV without RPBE)"}, "reaction_energy_eV": {"rev-vdW-DF2": -0.1, "r²SCAN+rVV10": -0.09, "optB88-vdW": -0.12, "RPBE": -0.16, "range": "0.07 eV, 60% of their mean size (0.03 eV without RPBE)", "signs": "agree"}, "rates": {"about": "By transition-state theory, at kT/h over the highest in free energy of the top and the two sides, with no tunnelling, diffusion or count of equivalent paths. Where two fragments meet, a constant is per site, and is to be multiplied by both coverages. The adsorbate's atoms vibrate harmonically on a rigid slab, with imaginary modes and those under 50 cm⁻¹ raised to that, which understates the entropy of what is loosely bound.", "°C": [200, 300, 400], "forward": {"rev-vdW-DF2_zero_point_change_to_the_top_eV": -0.06, "rev-vdW-DF2_prefactor_over_the_top_at_300_°C_per_s": "1.3e+13", "log10_rate_constant_per_s": {"rev-vdW-DF2": [10.1, 10.7, 11.1], "r²SCAN+rVV10": [9.2, 9.9, 10.5], "optB88-vdW": [10.2, 10.8, 11.2], "RPBE": [10.3, 10.9, 11.3], "range": [1.1, 1.0, 0.8], "range_without_RPBE": [1.0, 0.9, 0.7]}}, "backward": {"rev-vdW-DF2_zero_point_change_to_the_top_eV": -0.03, "rev-vdW-DF2_prefactor_over_the_top_at_300_°C_per_s": "6.8e+12", "log10_rate_constant_per_s": {"rev-vdW-DF2": [8.4, 9.2, 9.8], "r²SCAN+rVV10": [7.6, 8.6, 9.2], "optB88-vdW": [8.4, 9.2, 9.7], "RPBE": [8.1, 8.9, 9.5], "range": [0.8, 0.6, 0.6], "range_without_RPBE": [0.8, 0.6, 0.6]}}}, "in_rev-vdW-DF2": {"apart": {"AlH(N(CH3)2)*": "Al to 4 Al and 1 Ni; N to 1 Al; H to 1 Al", "Al(N(CH3)2)*": "Al to 4 Al; N to 1 Al", "H*": "H to 1 Al"}, "along_the_path": {"before": {"eV_against_the_top_on_the_structures_mesh": -0.35, "parting_Al1–H11_Å": 1.81, "bonded": "Al to 4 Al and 1 Ni; N to 1 Al; H to 1 Al"}, "top": {"eV_against_the_top_on_the_structures_mesh": 0.0, "parting_Al1–H11_Å": 3.1, "bonded": "Al to 4 Al; N to 1 Al; H to 1 Al"}, "after": {"eV_against_the_top_on_the_structures_mesh": -0.37, "parting_Al1–H11_Å": 4.53, "bonded": "Al to 4 Al; N to 1 Al; H to 1 Al"}}, "at_the_top": {"bonds_to_the_slab_Å": {"Al1–Al(s)": [2.52, 2.59, 2.82, 2.98], "N6–Al(s)": [2.02], "H11–Al(s)": [1.67]}, "own_bonds_Å": {"Al1–N6": 2.01, "C2–N6": 1.49, "N6–C7": 1.48}, "bader_charge_e": "not given, as its basins were doubtful", "work_function_eV": {"clean": 4.22, "with_it": 3.75}, "largest_move_of_a_slab_atom_Å": 0.19, "wavenumbers_cm-1": "381i 102 122 128 179 209 230 239 259 287 332 428 489 569 881 1008 1075 1088 1132 1198 1380 1407 1414 1433 1434 1448 1520 2891 2895 2948 2951 2997 3014", "structure_Å": "Al1 0.00 0.00 1.74; C2 1.19 -2.36 2.90; H3 1.28 -3.47 2.93; H4 1.12 -2.00 3.94; H5 2.09 -1.95 2.44; N6 -0.02 -1.97 2.14; C7 -1.20 -2.51 2.85; H8 -1.22 -2.12 3.89; H9 -1.15 -3.61 2.90; H10 -2.13 -2.22 2.35; H11 -3.08 -0.21 1.45; Al(s) -0.77 1.79 0.04; Al(s) 1.89 0.12 0.07; Al(s) -2.34 -0.61 0.02; Al(s) 0.11 -2.33 0.15"}}, "run_times": ["a search for a fragment's poses with the learned potential PET-MAD (95 atoms): 595 s on 16 vCPUs (AMD EPYC).", "a search for a step's saddles with the learned potential PET-MAD (95 atoms): 2,043 s on 16 vCPUs (Intel Xeon).", "rev-vdW-DF2 search for a saddle and its ends in our DFT code, with the learned potential PET-MAD choosing the steps (95 atoms): 1,135 s on 16 vCPUs (Intel Xeon).", "rev-vdW-DF2 relaxation of a slab in our DFT code (84 atoms): 53 s on 16 vCPUs (Intel Xeon).", "rev-vdW-DF2 single point on a slab in our DFT code, with a search for lower electronic states, 3 runs (84 to 95 atoms): 37 to 256 s each on 16 vCPUs (AMD EPYC, Intel Xeon).", "r²SCAN+rVV10 single point on a slab in our DFT code, with a search for lower electronic states, 2 runs (84 to 95 atoms): 130 to 449 s each on 16 vCPUs (AMD EPYC, Intel Xeon).", "optB88-vdW single point on a slab in our DFT code, with a search for lower electronic states, 2 runs (84 to 95 atoms): 41 to 73 s each on 16 vCPUs (AMD EPYC, Intel Xeon).", "RPBE single point on a slab in our DFT code, with a search for lower electronic states, 2 runs (84 to 95 atoms): 44 to 68 s each on 16 vCPUs (Intel Xeon).", "searches for saddles and their ends with a learned potential, and not DFT (95 atoms): 38 s on one shared H100.", "rev-vdW-DF2 force constants of an adsorbate by finite differences in our DFT code, 2 runs (95 atoms): 689 to 826 s each on 16 vCPUs (AMD EPYC, Intel Xeon)."]}